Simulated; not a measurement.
{"material": "amorphous Si₄₃Y₂₆Al₂₄B₇ oxynitride with 20% N", "nominal_atomic_percent": {"Al": 9.38, "B": 2.74, "N": 12.18, "O": 48.74, "Si": 16.8, "Y": 10.16}, "how_its_cells_were_made": "The learned potential PET-MAD-S 1.6 cooled 6 melts of about 99 atoms (starting temperature 4200 to 4400 K) at 120 K/ps, with its pressure corrected to DFT's, to 45% of their starting temperature, and then to 300 K in a few ps. VASP, in r²SCAN+rVV10 without spin, then relaxed each glass's atoms and volume at 0 K. Springs kept the hot anions from pairing. So fast a quench leaves more disorder than a real glass has, and the composition may really crystallise or unmix.", "cell": "Number 1 of 6. One cell's values scatter about the glass's.", "atoms_in_the_cell": {"Al": 9, "B": 3, "N": 12, "O": 49, "Si": 17, "Y": 10}, "structure": {"method": "A learned potential's quench, last relaxed in r²SCAN+rVV10 by our DFT code.", "cubic_cell_side_angstrom": 10.825, "positions_angstrom": {"Al": [[7.17, 9.67, 6.26], [5.08, 0.79, 1.52], [0.19, 5.5, 10.72], [9.88, 4.2, 7.08], [6.9, 3.99, 6.56], [1.27, 3.06, 8.87], [0.06, 8.54, 4.08], [8.01, 0.71, 0.04], [8.06, 8.41, 8.99]], "B": [[3.66, 7.25, 3.01], [10.77, 7.42, 8.67], [8.62, 6.1, 4.3]], "N": [[1.84, 1.01, 6.15], [7.93, 8.23, 7.19], [3.35, 10.32, 8.0], [9.16, 6.17, 5.64], [0.1, 2.81, 7.54], [7.16, 6.91, 9.75], [6.58, 9.37, 4.53], [9.26, 5.8, 0.19], [2.04, 0.86, 3.31], [10.25, 2.91, 2.03], [8.81, 5.42, 8.09], [3.79, 10.08, 5.15]], "O": [[4.63, 7.96, 3.69], [7.82, 9.89, 9.98], [4.33, 2.19, 2.26], [5.64, 9.66, 7.13], [1.0, 9.8, 4.69], [6.78, 1.17, 1.28], [0.22, 7.64, 7.28], [2.62, 4.22, 8.66], [2.81, 7.92, 2.21], [0.94, 6.21, 1.35], [3.65, 4.87, 6.24], [9.84, 8.19, 9.31], [3.82, 7.74, 6.63], [1.27, 8.73, 0.15], [9.14, 5.43, 3.28], [6.52, 4.41, 2.37], [8.33, 1.71, 3.98], [9.2, 8.88, 4.31], [2.28, 3.57, 2.49], [3.67, 5.94, 3.36], [9.08, 2.1, 10.62], [4.96, 8.47, 9.85], [4.05, 2.19, 7.06], [5.69, 3.67, 5.36], [3.41, 2.79, 4.61], [6.72, 1.53, 9.62], [8.46, 3.17, 6.22], [2.23, 1.6, 8.86], [4.23, 0.35, 0.05], [6.73, 5.77, 6.49], [9.25, 0.05, 1.39], [0.19, 8.45, 2.35], [7.87, 8.36, 2.07], [7.33, 4.18, 10.23], [10.07, 1.02, 5.65], [4.47, 5.95, 9.12], [4.86, 3.45, 10.21], [7.63, 0.54, 6.39], [2.97, 4.98, 0.26], [5.35, 6.36, 0.78], [0.59, 5.24, 6.64], [6.19, 3.52, 8.0], [0.77, 1.21, 0.28], [4.85, 10.31, 2.59], [0.74, 6.46, 9.26], [0.4, 3.05, 4.79], [0.42, 3.71, 10.33], [7.42, 6.85, 4.04], [0.69, 7.01, 4.69]], "Si": [[6.34, 3.09, 9.51], [5.46, 6.98, 10.1], [4.07, 9.39, 6.75], [8.53, 1.58, 5.57], [8.22, 5.51, 9.71], [1.39, 7.77, 1.45], [0.48, 2.04, 6.09], [2.94, 2.26, 3.15], [4.98, 9.59, 3.97], [4.18, 3.33, 5.89], [8.08, 6.57, 6.96], [10.77, 6.58, 6.04], [3.75, 4.59, 9.78], [7.75, 8.51, 3.68], [2.9, 1.06, 7.47], [10.54, 2.43, 0.44], [2.24, 0.01, 4.77]], "Y": [[0.48, 4.51, 3.19], [7.46, 6.18, 1.58], [9.56, 8.95, 0.71], [5.04, 6.29, 5.21], [5.49, 10.46, 9.25], [2.51, 6.18, 7.61], [7.91, 2.84, 2.17], [10.52, 0.98, 3.14], [4.35, 4.46, 1.82], [2.24, 10.68, 10.31]]}}, "density": {"method": "The volume that VASP's r²SCAN+rVV10 gave after the learned potential's quench.", "known_error": "It was 4% from the measured density (root mean square) in 45 oxide glasses and dense films.", "g_per_cm3": 3.4}, "thermal_conductivity": {"method": "Calculated by the harmonic theory of Allen and Feldman, in r²SCAN+rVV10 without spin, by our plane-wave PAW DFT code. That relaxed the cell's atoms again at its volume, to 0.003 eV/Å, and found its force constants by perturbation theory, at 500 eV and Γ. They were interpolated to 4×4×4 wavevectors, with the long-ranged forces of the Born charges. A mode's diffusivity sums its couplings to the others by the heat flux, and we gave that sum's delta function a Gaussian's standard deviation of 1.4 meV, which is four spacings of the lower half of the modes. The modes have Bose–Einstein statistics, and the structure is frozen at every temperature. Anharmonicity, the long free paths of sound waves, any electrons' heat and a film's interfaces are left out.", "known_error": "It usually reads low, and it failed its check on films. For about 55 bulk oxide glasses at room temperature, it gave a median 0.8 of the measured value, and 0.65 to 1.1 for eight in ten. About a quarter of those were measured as diffusivities, which we multiplied by our own heat capacities. For 19 oxide and nitride films the median was 0.8 too, but that range was 0.5 to 1.6, and it predicted the changes between one laboratory's films no better than assuming none. In–Zn and In–Ga–Zn oxides read 0.45 to 0.75, and no oxide of Hf or Zr could be checked. Other temperatures are nearly unchecked, and the cold values can be much lower still, as Si₃N₄'s was at 100 K.", "at_300_k_w_per_m_k": 0.849, "along_x_y_and_z_at_300_k_w_per_m_k": [0.903, 0.894, 0.749], "by_temperature_w_per_m_k": {"100 K": 0.41, "150 K": 0.577, "200 K": 0.697, "250 K": 0.784, "300 K": 0.849, "400 K": 0.936, "500 K": 0.988, "600 K": 1.02}}, "dielectric_response": {"method": "Perturbation theory in r²SCAN+rVV10 by our DFT code, on a shifted 2×2×2 mesh, with the ions' part from the harmonic modes at Γ. One soft mode can dominate that part in a cell.", "known_error": "These weren't themselves checked against measurements. In 356 oxide cells both constants were a median 2% above those of a method in VASP, whose static constant erred by about 25% against measured oxides. That one was 1.6 to 1.8 times too high for five of nine films with much La or Zr, and only 0.4 to 0.6 of the four highest measured constants, those of Nb₂O₅, SrTa₂O₆, LaLuO₃ and a bismuth borate.", "electronic_dielectric_constant": 3.1, "static_dielectric_constant": 9.7, "mean_born_charges_e": {"Al": 2.79, "B": 2.24, "N": -2.25, "O": -1.93, "Si": 3.14, "Y": 3.62}}, "run_times": ["r²SCAN+rVV10 relaxation, perturbation theory with a field and Allen–Feldman sums in our DFT code (100 atoms): 417 s on 16 vCPUs (AMD EPYC)."]}